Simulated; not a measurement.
{"molecule": "RuF(CO)4", "what": "How tetracarbonylfluororuthenium ionises, takes up an electron and breaks into ions, in the gas", "formula": "C4FO4Ru", "ligands": {"CO": "carbonyl"}, "about": "Each species is calculated as one molecule in vacuum, in its lowest form found. Molecules are chosen to fill series, and some have never been made.", "series": ["The ions of Ru(CO)4X, in the gas", "The ions of RuFₙ(CO)4, in the gas", "The ions of RuF(CO)ₙ, in the gas", "Ions by the loss of X from Ru(CO)4X, in the gas", "Ions by the loss of F from RuF(CO)ₙ, in the gas", "Ions by the loss of CO from Ru(CO)4X, in the gas", "Ions by the loss of CO from RuFₙ(CO)4, in the gas", "Ions by the loss of CO from RuF(CO)ₙ, in the gas"], "method": {"program": "PySCF 2.15.1, with density fitting. Our own code converges most of its orbitals, by direct minimisation, moves the atoms, and does some of its sums in a faster order.", "structures": "Relaxed in ωB97X-D3(BJ) and def2-TZVP (def2-SVP on C and H past 12 atoms), with core potentials beyond Kr, and with diffuse s and p functions for an anion. Differences of its forces gave the harmonic vibrations. Hirshfeld's charges and spins rest on spherical, spin-restricted Hartree–Fock atoms in their ground configurations, with fractional fillings.", "search": "A neutral's shapes, conformers and spins were searched with the learned potential OrbMol-v2, and then with DFT. Each ion was relaxed in its likely spins, first in def2-SVP, from the neutral's structure, from forms that the potential proposed and, with up to 8 atoms, from stretched and bent ones. It's the lowest form that any start reached, even if its bonds changed. Other isomers weren't searched for, and may lie lower.", "energies": "Differences of single points on those structures, with all electrons and scalar relativity (X2C), in x2c-TZVPPall with diffuse s, p and d functions (on H, x2c-TZVPall with a diffuse s). Each electronic state is the lowest found in ωB97X-D3(BJ), and the other methods start from it. Open shells are unrestricted, and so is a singlet where that was found to lower it. The main method is ωB97M-V, whose VV10 term is added after convergence, and B2GP-PLYP is a double hybrid. Each species has the spin that is lowest in ωB97M-V, unless all three other functionals put another lower. PBE0, and r²SCAN more so, tend to spread a hole or an extra electron too widely, which makes such ions too stable. An anion counts only if it holds its electron, in ωB97M-V and at its own structure, since the energy of one that doesn't depends on the basis.", "shared_terms": "Every method's value includes the same spin–orbit shift, from two-component X2C with Boettger's screening, in a split-valence basis, with 30% exact and 70% non-collinear Slater exchange, whose spin part is scaled where a transition metal's spin would otherwise change. In tests that scaling itself lowered a state by up to 0.14 eV (2% of an ionisation energy), and which states had it isn't recorded. The shift can also miss much of a degenerate level's lowering, which matters most in small radicals of heavy metals. Adiabatic values and thresholds are for 0 K, with the same unscaled zero-point energies. Vertical ones have none. An affinity is positive where the anion lies below the neutral.", "neutrals_whose_search_was_refined_in_PBE0-D3(BJ)_in_dft": ["Ru(CO)4", "CO"]}, "checks_against_measurements": ["On 24 measured vertical ionisation energies of transition metals' compounds (d⁰ and d¹⁰ halides and oxides, metallocenes and two carbonyls), ωB97M-V is off by a mean of 0.22 eV (2.3%), which passes the limit of 5% that was set beforehand, as do its trends. It had no case like this one, so this counts as unchecked.", "On 23 measured adiabatic ionisation energies of transition metals' compounds (small oxides, carbonyls, Cp compounds and three monofluorides), ωB97M-V is off by a mean of 0.22 eV (2.9%), which passes the limit of 5% that was set beforehand, as do its trends. It had no case like this one, so this counts as unchecked.", "On 36 measured adiabatic electron affinities of transition metals' compounds (mostly oxides and carbonyls, with only two halides), ωB97M-V is off by a mean of 0.20 eV (9.8%), which passes the limit of 12% that was set beforehand, as do its trends. It had no case like this one, so this counts as unchecked.", "On 14 measured vertical detachment energies (two thirds of them of metal halides' closed-shell anions), ωB97M-V is off by a mean of 0.13 eV (2.7%), but that is too few to judge. It gave no value for 1 more. Its mean signed error is -2.0%, and its largest is 0.22 eV. Its differences between related molecules are 17% off, and 5 of the 5 that are clearly not zero have the right sign. The other methods' mean errors are PBE0-D3(BJ) 11.1% on 14, r²SCAN-D4 15.0% on 14, B2GP-PLYP-D3(BJ) 5.4% on 14, CCSD(T) 1.2% on 14.", "On 16 measured thresholds of dissociative ionisation (of halomethanes, three hydrides and three carbonyls), ωB97M-V is off by a mean of 0.25 eV (2.1%), which passes the limit of 3% that was set beforehand, as do its trends. It had no case like this one, so this counts as unchecked.", "Vertical affinities and the other thresholds have no check of their own."], "check_of_the_search": "120 of these molecules, of up to 25 atoms, were drawn at random and calculated again from other starts, with twice the search. Of 63 main-group ones, 59 kept their ionisation energies and adiabatic affinity within 0.05 eV (about 0.5% of an ionisation energy), and in 1 a value changed by over 0.2 eV or only one search found the ion. Of 57 with a transition metal, 54 kept their ionisation energies and adiabatic affinity within 0.05 eV (about 0.5% of an ionisation energy), and in none a value changed by over 0.2 eV or only one search found the ion.", "check_in_a_second_code": "Psi4 1.11 repeated ωB97M-V's single points for 56 small molecules drawn at random, from its own first guess and with no search for the electronic state. Of 99 adiabatic ionisation energies and affinities, 88 agree within 0.02 eV (about 0.2% of an ionisation energy, or 1% of an affinity), and 9 differ by over 0.1 eV. In 8 of those Psi4's total energies are the higher, as they would be if it stopped in a higher state. The median difference is 0.3 meV. ", "doubts": ["Some of these results are doubtful; see the notes after them."], "ionisation": {"vertical_ionisation_energy": {"eV": {"ωB97M-V": 7.88, "PBE0-D3(BJ)": 8.06, "r²SCAN-D4": 8.11, "B2GP-PLYP-D3(BJ)": 8.08}, "agreement": "They agree on its sign, and span 0.23 eV (3% of ωB97M-V's).", "of_which_eV": {"spin–orbit": 0.0}}, "adiabatic_ionisation_energy": {"eV": {"ωB97M-V": 7.46, "PBE0-D3(BJ)": 7.63, "r²SCAN-D4": 7.75, "B2GP-PLYP-D3(BJ)": 7.67}, "agreement": "They agree on its sign, and span 0.29 eV (4% of ωB97M-V's).", "of_which_eV": {"zero-point": 0.05, "spin–orbit": 0.0}}, "the_ion's_relaxation_from_the_neutral's_structure_in_ωB97M-V_eV": -0.47, "the_orbital_that_is_emptied_in_ωB97M-V": {"percent_on": {"Ru 4d": 45, "C 2p": 20, "C 2s": 14, "O 2p": 9, "F 2p": 5, "beyond the free atoms' filled and partly filled shells": 5}, "rms_radius_Å": 1.7, "without_that_electron_it_is_a": "singlet"}}, "attachment": {"vertical_electron_affinity": {"eV": {"ωB97M-V": 1.86, "PBE0-D3(BJ)": 1.98, "r²SCAN-D4": 2.06, "B2GP-PLYP-D3(BJ)": 2.28}, "agreement": "They agree on its sign, and span 0.42 eV (23% of ωB97M-V's).", "of_which_eV": {"spin–orbit": 0.0}}, "adiabatic_electron_affinity": {"eV": {"ωB97M-V": 2.49, "PBE0-D3(BJ)": 2.63, "r²SCAN-D4": 2.75, "B2GP-PLYP-D3(BJ)": 2.92}, "agreement": "They agree on its sign, and span 0.43 eV (17% of ωB97M-V's).", "of_which_eV": {"zero-point": 0.02, "spin–orbit": 0.0}}, "anion's_vertical_detachment_energy": {"eV": {"ωB97M-V": 3.55, "PBE0-D3(BJ)": 3.66, "r²SCAN-D4": 3.67, "B2GP-PLYP-D3(BJ)": 3.94}, "agreement": "They agree on its sign, and span 0.39 eV (11% of ωB97M-V's).", "of_which_eV": {"spin–orbit": -0.03}}, "the_ion's_relaxation_from_the_neutral's_structure_in_ωB97M-V_eV": -0.61, "the_extra_electron's_orbital_in_the_relaxed_anion_in_ωB97M-V": {"percent_on": {"Ru 4d": 50, "C 2p": 19, "O 2p": 13, "C 2s": 10, "F 2p": 4}, "rms_radius_Å": 1.7, "without_that_electron_it_is_a": "doublet"}}, "breaking": {"a_threshold_is": "The least energy that an electron has to bring, for two parts at rest in their lowest forms. An ion can appear later than that, since no barrier or rate of breaking is calculated, and attachment happens only at the molecule's resonances, which aren't calculated either. A negative threshold means that the step gives out energy. To break a bond into neutrals or an ion pair, an electron usually has to excite the molecule first, which can take several eV more than the energy given. Only the breaks that are listed were calculated, and another, such as one within a ligand or the loss of H2 or HX, may need less.", "breaks": [{"parts": [{"species": "Ru(CO)4", "name": "tetracarbonylruthenium", "spins": {"Ru(CO)4": "singlet", "Ru(CO)4⁺": "doublet", "Ru(CO)4⁻": "doublet"}, "in_ωB97M-V_eV": {"adiabatic ionisation energy": 7.14, "adiabatic electron affinity": 1.7}}, {"species": "F", "name": "fluorine atom", "spins": {"F": "doublet", "F⁺": "triplet", "F⁻": "singlet"}, "in_ωB97M-V_eV": {"adiabatic ionisation energy": 17.43, "adiabatic electron affinity": 3.34}}], "thresholds": [{"bond dissociation energy at 0 K": "RuF(CO)4 → Ru(CO)4 + F", "eV": {"ωB97M-V": 3.59, "PBE0-D3(BJ)": 3.39, "r²SCAN-D4": 3.6, "B2GP-PLYP-D3(BJ)": 3.2}, "agreement": "They agree on its sign, and span 0.40 eV (11% of ωB97M-V's).", "of_which_eV": {"zero-point": -0.05, "spin–orbit": 0.0}}, {"dissociative ionisation": "e⁻ + RuF(CO)4 → Ru(CO)4⁺ + F + 2 e⁻", "eV": {"ωB97M-V": 10.73, "PBE0-D3(BJ)": 10.87, "r²SCAN-D4": 11.31, "B2GP-PLYP-D3(BJ)": 10.99}, "agreement": "They agree on its sign, and span 0.58 eV (5% of ωB97M-V's).", "of_which_eV": {"zero-point": -0.04, "spin–orbit": -0.01}, "dissociation_energy_of_RuF(CO)4⁺_into_these_in_ωB97M-V_eV": 3.27}, {"dissociative ionisation": "e⁻ + RuF(CO)4 → Ru(CO)4 + F⁺ + 2 e⁻", "eV": {"ωB97M-V": 21.02, "PBE0-D3(BJ)": 20.82, "r²SCAN-D4": 21.12, "B2GP-PLYP-D3(BJ)": 20.57}, "agreement": "They agree on its sign, and span 0.55 eV (3% of ωB97M-V's).", "of_which_eV": {"zero-point": -0.05, "spin–orbit": 0.0}, "dissociation_energy_of_RuF(CO)4⁺_into_these_in_ωB97M-V_eV": 13.56}, {"dissociative attachment": "e⁻ + RuF(CO)4 → Ru(CO)4⁻ + F", "eV": {"ωB97M-V": 1.89, "PBE0-D3(BJ)": 1.46, "r²SCAN-D4": 1.48, "B2GP-PLYP-D3(BJ)": 1.24}, "agreement": "They agree on its sign, and span 0.65 eV (34% of ωB97M-V's).", "of_which_eV": {"zero-point": -0.09, "spin–orbit": 0.0}, "dissociation_energy_of_RuF(CO)4⁻_into_these_in_ωB97M-V_eV": 4.38}, {"dissociative attachment": "e⁻ + RuF(CO)4 → Ru(CO)4 + F⁻", "eV": {"ωB97M-V": 0.25, "PBE0-D3(BJ)": 0.17, "r²SCAN-D4": 0.31, "B2GP-PLYP-D3(BJ)": -0.15}, "agreement": "They disagree on its sign, and span 0.46 eV (184% of ωB97M-V's).", "of_which_eV": {"zero-point": -0.05, "spin–orbit": 0.0}, "dissociation_energy_of_RuF(CO)4⁻_into_these_in_ωB97M-V_eV": 2.74}, {"ion pair": "e⁻ + RuF(CO)4 → Ru(CO)4⁺ + F⁻ + e⁻", "eV": {"ωB97M-V": 7.4, "PBE0-D3(BJ)": 7.65, "r²SCAN-D4": 8.03, "B2GP-PLYP-D3(BJ)": 7.63}, "agreement": "They agree on its sign, and span 0.63 eV (9% of ωB97M-V's).", "of_which_eV": {"zero-point": -0.04, "spin–orbit": 0.0}}]}, {"parts": [{"species": "RuF(CO)3", "name": "tricarbonylfluororuthenium", "spins": {"RuF(CO)3": "doublet", "RuF(CO)3⁺": "singlet", "RuF(CO)3⁻": "singlet"}, "in_ωB97M-V_eV": {"adiabatic ionisation energy": 8.07, "adiabatic electron affinity": 2.41}}, {"species": "CO", "name": "carbon monoxide", "spins": {"CO": "singlet", "CO⁺": "doublet"}, "in_ωB97M-V_eV": {"adiabatic ionisation energy": 14.21}, "notes": ["No form of CO⁻ was found that holds its electron and lies less than 1 eV above CO, in ωB97X-D3(BJ) and without zero-point energy."]}], "thresholds": [{"bond dissociation energy at 0 K": "RuF(CO)4 → RuF(CO)3 + CO", "eV": {"ωB97M-V": 0.83, "PBE0-D3(BJ)": 1.08, "r²SCAN-D4": 1.23, "B2GP-PLYP-D3(BJ)": 1.08}, "agreement": "They agree on its sign, and span 0.40 eV (48% of ωB97M-V's).", "of_which_eV": {"zero-point": -0.08, "spin–orbit": -0.01}}, {"dissociative ionisation": "e⁻ + RuF(CO)4 → RuF(CO)3⁺ + CO + 2 e⁻", "eV": {"ωB97M-V": 8.9, "PBE0-D3(BJ)": 9.16, "r²SCAN-D4": 9.27, "B2GP-PLYP-D3(BJ)": 9.25}, "agreement": "They agree on its sign, and span 0.37 eV (4% of ωB97M-V's).", "of_which_eV": {"zero-point": -0.04, "spin–orbit": 0.0}, "dissociation_energy_of_RuF(CO)4⁺_into_these_in_ωB97M-V_eV": 1.44}, {"dissociative ionisation": "e⁻ + RuF(CO)4 → RuF(CO)3 + CO⁺ + 2 e⁻", "eV": {"ωB97M-V": 15.04, "PBE0-D3(BJ)": 15.05, "r²SCAN-D4": 15.06, "B2GP-PLYP-D3(BJ)": 15.11}, "agreement": "They agree on its sign, and span 0.07 eV (0% of ωB97M-V's).", "of_which_eV": {"zero-point": -0.07, "spin–orbit": -0.01}, "dissociation_energy_of_RuF(CO)4⁺_into_these_in_ωB97M-V_eV": 7.58}, {"dissociative attachment": "e⁻ + RuF(CO)4 → RuF(CO)3⁻ + CO", "eV": {"ωB97M-V": -1.58, "PBE0-D3(BJ)": -1.58, "r²SCAN-D4": -1.64, "B2GP-PLYP-D3(BJ)": -2.03}, "agreement": "They agree on its sign, and span 0.45 eV (28% of ωB97M-V's).", "of_which_eV": {"zero-point": -0.09, "spin–orbit": 0.0}, "dissociation_energy_of_RuF(CO)4⁻_into_these_in_ωB97M-V_eV": 0.91}, {"ion pair": "e⁻ + RuF(CO)4 → RuF(CO)3⁻ + CO⁺ + e⁻", "eV": {"ωB97M-V": 12.64, "PBE0-D3(BJ)": 12.39, "r²SCAN-D4": 12.19, "B2GP-PLYP-D3(BJ)": 12.0}, "agreement": "They agree on its sign, and span 0.64 eV (5% of ωB97M-V's).", "of_which_eV": {"zero-point": -0.08, "spin–orbit": 0.0}}]}], "notes": ["In ωB97M-V the lowest dissociative ionisation here is e⁻ + RuF(CO)4 → RuF(CO)3⁺ + CO + 2 e⁻, at 8.90 eV. It's the lowest in the other methods too.", "In ωB97M-V the lowest dissociative attachment here is e⁻ + RuF(CO)4 → RuF(CO)3⁻ + CO, at -1.58 eV. It's the lowest in the other methods too."]}, "structures": [{"species": "RuF(CO)4", "spin": "doublet", "⟨S²⟩_in_ωB97M-V": 0.75, "spins_relaxed": ["doublet", "quartet"], "starts_relaxed": {"by the learned potential": 22, "by DFT": 6}, "in_ωB97X-D3(BJ)": {"parts": [{"part": "Ru", "count": 1, "Hirshfeld_charge_e": 0.32, "Hirshfeld_spin": 0.63}, {"part": "F", "count": 1, "distances_Å": {"Ru–F": 1.984}, "Hirshfeld_charge_e": -0.38, "Hirshfeld_spin": 0.05}, {"part": "CO", "count": 1, "distances_Å": {"Ru–C": 1.951}, "Hirshfeld_charge_e": 0.02, "Hirshfeld_spin": 0.08}, {"part": "CO", "count": 1, "distances_Å": {"Ru–C": 1.892}, "Hirshfeld_charge_e": -0.05, "Hirshfeld_spin": 0.04}, {"part": "CO", "count": 2, "distances_Å": {"Ru–C": 1.98}, "Hirshfeld_charge_e": 0.05, "Hirshfeld_spin": 0.1}], "angles_degrees": {"C–Ru–C": [92, 94, 97, 165], "C–Ru–F": [87, 98, 168]}, "zero_point_energy_eV": 0.949, "atoms_Å": "Ru 0.000 0.000 0.000; F 1.825 0.587 -0.511; C -0.882 0.400 -1.693; O -1.440 0.615 -2.655; C -1.576 -0.644 0.826; O -2.519 -1.033 1.331; C -0.219 1.788 0.823; O -0.331 2.829 1.246; C 0.590 -1.835 -0.454; O 0.942 -2.863 -0.761"}}, {"species": "RuF(CO)4⁺", "spin": "singlet", "spins_relaxed": ["singlet", "triplet"], "starts_relaxed": {"by the learned potential": 28, "by DFT": 3}, "in_ωB97X-D3(BJ)": {"parts": [{"part": "Ru", "count": 1, "Hirshfeld_charge_e": 0.54}, {"part": "F", "count": 1, "distances_Å": {"Ru–F": 1.903}, "Hirshfeld_charge_e": -0.28}, {"part": "CO", "count": 1, "distances_Å": {"Ru–C": 1.863}, "Hirshfeld_charge_e": 0.16}, {"part": "CO", "count": 1, "distances_Å": {"Ru–C": 1.948}, "Hirshfeld_charge_e": 0.13}, {"part": "CO", "count": 2, "distances_Å": {"Ru–C": 2.026}, "Hirshfeld_charge_e": 0.22}], "angles_degrees": {"C–Ru–C": [87, 91, 94, 173], "C–Ru–F": [86, 110, 163]}, "zero_point_energy_eV": 0.996, "atoms_Å": "Ru 0.000 0.000 0.000; F 1.822 0.495 -0.238; C -0.971 0.329 -1.555; O -1.513 0.547 -2.517; C -1.663 -0.649 0.779; O -2.600 -1.031 1.266; C -0.293 1.899 0.641; O -0.420 2.958 0.972; C 0.547 -1.831 -0.671; O 0.880 -2.822 -1.061"}}, {"species": "RuF(CO)4⁻", "spin": "singlet", "spins_relaxed": ["singlet", "triplet"], "starts_relaxed": {"by the learned potential": 22, "by DFT": 4}, "in_ωB97X-D3(BJ)": {"parts": [{"part": "Ru", "count": 1, "Hirshfeld_charge_e": 0.18}, {"part": "F", "count": 1, "distances_Å": {"Ru–F": 2.069}, "Hirshfeld_charge_e": -0.44}, {"part": "CO", "count": 3, "distances_Å": {"Ru–C": 1.938}, "Hirshfeld_charge_e": -0.18}, {"part": "CO", "count": 1, "distances_Å": {"Ru–C": 1.847}, "Hirshfeld_charge_e": -0.19}], "angles_degrees": {"C–Ru–C": [92, 93, 120], "C–Ru–F": [87, 88, 180]}, "zero_point_energy_eV": 0.93, "atoms_Å": "Ru 0.000 0.000 0.000; F 1.708 0.709 -0.927; C -0.942 0.358 -1.656; O -1.514 0.564 -2.631; C -1.525 -0.635 0.825; O -2.479 -1.032 1.340; C 0.228 1.414 1.306; O 0.352 2.248 2.086; C 0.929 -1.684 0.236; O 1.466 -2.689 0.384"}}], "notes_on_the_results": {"doubts": ["ωB97M-V lies 0.42 eV outside the other functionals' range for e⁻ + RuF(CO)4 → Ru(CO)4⁻ + F, so the main value is unsure. In smaller compounds of transition metals where it did so, CCSD(T) usually lay towards the others."]}, "run_times": ["search over shapes, conformers and spins, with the learned potential OrbMol-v2, 2 runs (8 to 10 atoms): 26 to 28 s each on 4 vCPUs (AMD EPYC, Intel Xeon).", "ωB97X-D3(BJ) relaxations of a neutral species, with its vibrations, and its single points in four functionals and with spin–orbit coupling, and its ions at that structure, its Hartree–Fock orbitals and its dipole in small fields, in PySCF, 3 runs (8 to 10 atoms): 1,235 to 3,304 s each on 8 vCPUs (AMD EPYC).", "search over the ions' shapes, conformers and spins, with the learned potential OrbMol-v2, 3 runs (8 to 10 atoms): 23 to 49 s each on 4 vCPUs (AMD EPYC, Intel Xeon).", "ωB97X-D3(BJ) relaxations of a cation, with its vibrations, and its single points in four functionals and with spin–orbit coupling, in PySCF, 3 runs (8 to 10 atoms): 953 to 1,551 s each on 8 vCPUs (AMD EPYC).", "ωB97X-D3(BJ) relaxations of an anion, with its vibrations, and its single points in four functionals and with spin–orbit coupling, in PySCF, 3 runs (8 to 10 atoms): 1,226 to 2,173 s each on 8 vCPUs (AMD EPYC).", "ωB97X-D3(BJ) relaxations of a neutral species, with its vibrations, and its single points in four functionals and with spin–orbit coupling, and its ions at that structure, its Hartree–Fock orbitals and its dipole in small fields, in PySCF, 2 runs (1 to 2 atoms): 14 to 21 s each on 4 vCPUs (AMD EPYC).", "ωB97X-D3(BJ) relaxations of a cation, with its vibrations, and its single points in four functionals and with spin–orbit coupling, in PySCF, 2 runs (1 to 2 atoms): 10 to 26 s each on 4 vCPUs (AMD EPYC).", "ωB97X-D3(BJ) relaxations of an anion, with its vibrations, and its single points in four functionals and with spin–orbit coupling, in PySCF (1 atoms): 13 s on 4 vCPUs (AMD EPYC).", "ωB97X-D3(BJ) relaxations of an anion, in PySCF (2 atoms): 14 s on 4 vCPUs (AMD EPYC)."]}